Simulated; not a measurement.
{"formula": "La4AgGaO", "space_group": "Cmcm", "property": "optical response and colour of a metal", "method": {"name": "r²SCAN", "program": "dft", "known_error": "In our tests on 21 metals, its reflectance near 633 nm missed the measured one by 4 percentage points in the median, but by 19 to 28 in copper, TiN and AuAl₂, and in an earlier test by 38 in VN."}, "notes": ["The spectrum is that of independent particles, without local fields or spin–orbit coupling. The free electrons' damping isn't calculated, but taken as 0.1 eV. The transitions between bands are smeared by 0.1 eV, and their lifetimes, which would smooth peaks and dips, are left out.", "A reflectance is a flat surface's at normal incidence, and the colour is that of its mirror reflection in daylight. They and ε are means over polarisations. The film is free-standing and has that mean ε, and the sunlight is AM1.5G. The sphere is far smaller than the wavelength, and a value for a range is a mean over photon energy. The dip is the lowest clear local minimum from 390 to 750 nm, and its place is only rough.", "r²SCAN misplaces the f levels of La, so the transitions from or to them are unreliable.", "The remaining notes are on the crystal's structure and ground state.", "r²SCAN puts Cu's and Ag's filled d levels too high, so such a compound's gap is typically 0.6 to 1.1 eV too narrow, and can close."], "caution": "Some of these results are doubtful; see the notes after them.", "structure": {"cell": {"a": 7.109, "b": 15.296, "c": 7.11}, "sites": [["La", "4c", 0, 0.0664, 0.25], ["La", "4c", 0, 0.4319, 0.25], ["La", "8d", 0.25, 0.25, 0], ["Ag", "4c", 0, 0.6202, 0.25], ["Ga", "4c", 0, 0.8715, 0.25], ["O", "4c", 0, 0.2487, 0.25]], "relaxed_in": "r²SCAN", "starting_structure": "a calculated one from the Alexandria database"}, "values": {"unscreened_plasma_energy_of_free_electrons_eV": null, "polarisation_of_plasmon_and_onset": "none, as they are those of the mean ε", "lowest_plasmon_eV": null, "interband_onset_eV": null, "reflectance_percent": {"450 nm": 52, "550 nm": 50, "633 nm": 53, "650 nm": 54}, "permittivity_at_633_nm": {"ε1": -2.1, "ε2": 16}, "dip_in_reflectance": {"wavelength_nm": 550, "reflectance_percent": 50}, "interband_ε2": {"0.5 eV": 45, "0.75 eV": 45, "1 eV": 36, "1.25 eV": 34, "1.5 eV": 24, "2 eV": 16, "3 eV": 8.1, "5 eV": 4.2}, "plasmonic_quality_−ε1/ε2_at_633_nm": 0.13, "colour_CIELAB": {"L*": 77, "a*": 1, "b*": 0, "C*": 1}, "sunlight_absorbed_by_an_opaque_piece_percent": 44, "daylight_through_a_10_nm_film_percent": 30, "width_of_hyperbolic_range_eV": 0.0, "absorption_of_a_small_sphere_in_water_um2_per_um3": {"400 to 700 nm": 22, "700 to 1350 nm": 5.2}, "mean_interband_ε2_from_800_to_2500_nm": 38}, "ground_state": {"method": "r²SCAN", "program": "dft", "energy_above_hull_meV_per_atom": 50, "magnetic_order": "none"}, "notes_on_the_results": {"notes": ["In this method it is a semimetal, whose few free carriers depend on how the Fermi level is smeared. Their plasma energy comes out about 1.1 eV (0.9 along a, 1.2 along b and 1.0 along c), which is too rough to count as a value, and the plasmon gets none either.", "Up to 8 eV, the mean ε₂ of the transitions between bands has local peaks of 53 at 0.6 eV and 5.7 at 5.5 eV. It is already over 1 at 0.3 eV, the lowest energy that is looked at, so no onset is given.", "At 633 nm, by axis, ε is −2.7 + 16i along a, 0.85 + 17i along b and −4.6 + 16i along c. Depending on the polarisation, it reflects 53% along a, 50% along b and 56% along c, a contrast of 6 points.", "Between 0.5 and 5 eV, a small sphere of it in water absorbs with its most prominent peak at 4.60 eV, where its cross-section for each volume is 85 μm² per μm³ and ε is −1.4 + 4.2i for the polarisation that absorbs most. The sphere's plasmon needs ε₁ near −3.5 and a small ε₂.", "From 1.79 eV to 2.30 eV, ε₁ is negative for one polarisation and positive for another, and that is the widest of several such stretches. But to count as hyperbolic it has to be larger in size than ε₂ in both, and no such range is 0.05 eV wide. Within that stretch it comes nearest at 1.92 eV, where ε is −3.0 + 16i along a, 0.87 + 17i along b and −4.5 + 17i along c."]}, "run_times": {"this_property": ["r²SCAN single point with independent-particle optics (14 atoms, 144 k-points, 36-point k-mesh for the optics, 285 bands, k·p interpolation between the k-points): 6.4 min on 4 vCPUs (Intel Xeon)."]}}